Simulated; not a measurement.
{"formula": "BiScIn2S6", "space_group": "P2_1/m", "property": "electric field gradients and quadrupole couplings", "method": {"name": "r²SCAN+rVV10", "program": "dft", "known_error": "In our tests on 74 crystals, 83 quadrupole couplings of various elements lay typically 10% from the measured ones, and within 25% four times in five, though small ones can be far off."}, "notes": ["The gradients are for atoms at rest. Vzz is the tensor's principal value of largest size. A coupling is the size of eQVzz/h, for the isotope's tabulated quadrupole moment Q (Stone, IAEA, INDC(NDS)-0833, 2021, and for Bi arXiv:2503.19488). A site's number counts its element's sites in the structure's order. The gradients are calculated with harder PAW data than usual, which can change the gradients at elements other than Bi by about a tenth.", "Spin–orbit coupling is left out, which can move the gradients at and beside Bi and In. In our tests it moved some heavy elements' by next to nothing, and Bi's in Bi₂Se₃ by over half.", "The remaining notes are on the crystal's structure and ground state.", "Without spin–orbit coupling, the gap in r²SCAN+rVV10 of a compound of Pb, Bi or Po can be far wider than the real one, as it is in PbTe and Bi₂Te₃.", "With spin–orbit coupling a gap in r²SCAN+rVV10 is usually too narrow, so it needn't be nearer the real one than the gap without."], "caution": "The crystal's structure or ground state is in some doubt; see the notes after the results.", "structure": {"cell": {"a": 11.284, "b": 3.818, "c": 12.759, "beta": 115.91}, "sites": [["Bi", "2e", 0.2114, 0.25, 0.1094], ["Sc", "2e", 0.1802, 0.25, 0.6107], ["In", "2e", 0.5974, 0.25, 0.1416], ["In", "2e", 0.9804, 0.25, 0.752], ["S", "2e", 0.0183, 0.25, 0.3935], ["S", "2e", 0.2332, 0.25, 0.8258], ["S", "2e", 0.5734, 0.25, 0.9182], ["S", "2e", 0.6722, 0.25, 0.3698], ["S", "2e", 0.7435, 0.25, 0.7293], ["S", "2e", 0.9682, 0.25, 0.0921]], "relaxed_in": "r²SCAN+rVV10", "starting_structure": "a calculated one from the Open Quantum Materials Database"}, "values": {"sites": {"Bi": {"Vzz_1e21_V_per_m2": -25.6, "asymmetry": 0.49, "Vzz_axis": "at 40° to its shortest bond (to S)", "isotope": "209Bi", "quadrupole_coupling_size_MHz": 261, "highest_NQR_line_MHz": 42.7}, "Sc": {"Vzz_1e21_V_per_m2": 2.4, "asymmetry": 0.51, "isotope": "45Sc", "quadrupole_coupling_size_MHz": 12.8, "highest_NQR_line_MHz": 2.66}, "In1": {"Vzz_1e21_V_per_m2": 4.21, "asymmetry": 0.68, "isotope": "115In", "quadrupole_coupling_size_MHz": 78.6, "highest_NQR_line_MHz": 12.6}, "In2": {"Vzz_1e21_V_per_m2": -6.99, "asymmetry": 0.29, "isotope": "115In", "quadrupole_coupling_size_MHz": 130, "highest_NQR_line_MHz": 21.6}, "S1": {"Vzz_1e21_V_per_m2": -6.08, "asymmetry": 0.54, "isotope": "33S", "quadrupole_coupling_size_MHz": 10.2, "highest_NQR_line_MHz": 5.35}, "S2": {"Vzz_1e21_V_per_m2": -5.98, "asymmetry": 0.77, "isotope": "33S", "quadrupole_coupling_size_MHz": 10.0, "highest_NQR_line_MHz": 5.49}, "S3": {"Vzz_1e21_V_per_m2": -3.81, "asymmetry": 0.69, "isotope": "33S", "quadrupole_coupling_size_MHz": 6.39, "highest_NQR_line_MHz": 3.44}, "S4": {"Vzz_1e21_V_per_m2": 5.77, "asymmetry": 0.12, "isotope": "33S", "quadrupole_coupling_size_MHz": 9.68, "highest_NQR_line_MHz": 4.85}, "S5": {"Vzz_1e21_V_per_m2": -5.6, "asymmetry": 0.28, "isotope": "33S", "quadrupole_coupling_size_MHz": 9.4, "highest_NQR_line_MHz": 4.76}, "S6": {"Vzz_1e21_V_per_m2": 3.65, "asymmetry": 0.23, "isotope": "33S", "quadrupole_coupling_size_MHz": 6.13, "highest_NQR_line_MHz": 3.09}}}, "ground_state": {"method": "r²SCAN+rVV10", "program": "dft", "energy_above_hull_meV_per_atom": 76, "magnetic_order": "none"}, "notes_on_the_results": {"notes": ["By Löwdin's projections, Bi's p orbital along the axis of Vzz holds 0.77 electrons, and the two across it 0.69 each on average. These counts move charge from anions to cations, so they compare only between sites with like neighbours, and to about 0.03 electron. In our tests an imbalance of under 0.2 electron followed the gradient poorly.", "The remaining notes are on the crystal's structure and ground state.", "The crystal's relaxation moved far from the starting structure."]}, "run_times": {"this_property": ["r²SCAN+rVV10 single point with electric field gradients (20 atoms, 84 k-points, 800 eV cutoff): 38 s on 16 vCPUs (AMD EPYC).", "r²SCAN+rVV10 single point (20 atoms, 84 k-points): 19 s on 16 vCPUs (AMD EPYC).", "Together these used 15 vCPU-minutes."]}}